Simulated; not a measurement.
{"formula": "Pb4Zr3TiO12", "space_group": "Pm", "property": "surface energy and band edges", "of": {"face": "(0 2 1)", "terminations": ["Zr3TiO8, with 3 Pb at 1.75 Å beneath it as cut", "O, with PbO3 at 0.16 Å beneath it as cut"]}, "method": {"name": "r²SCAN on a slab", "program": "dft"}, "notes": ["The cut breaks 4.3 Zr–O (2.02 to 2.07 Å), 1.4 Pb–O (2.72 Å) and 1.4 Ti–O (1.91 Å) bonds per nm², besides 7.2 Pb–O (2.83 to 2.95 Å) contacts, for the two new faces together.", "The slab's two sides differ, so its energy and stress are their means, and any pair of numbers is in the order of the terminations.", "The slab is bare and stoichiometric. A learned potential (PET-OMat) chose its cut.", "The values leave out spin–orbit coupling.", "The remaining notes are on the crystal's structure and ground state.", "In a wide-gap oxide of Ti, V, Nb, Ta, Mo or W, the gap in r²SCAN is typically 0 to 15% below the measured edge of absorption, by our tests.", "With spin–orbit coupling a gap in r²SCAN is usually too narrow, so it needn't be nearer the real one than the gap without."], "caution": "Some of these results are doubtful; see the notes after them.", "structure": {"cell": {"a": 4.212, "b": 11.591, "c": 5.823, "beta": 91.01}, "sites": [["Pb", "1a", 0, 0, 0], ["Pb", "1b", -0.0028, 0.5, -0.0048], ["Pb", "2c", 0.9923, 0.2619, 0.4875], ["Zr", "1a", 0.5539, 0, 0.4537], ["Zr", "2c", 0.552, 0.2543, 0.9497], ["Ti", "1b", 0.532, 0.5, 0.451], ["O", "1a", 0.0767, 0, 0.4091], ["O", "1b", 0.1089, 0.5, 0.4264], ["O", "2c", 0.0753, 0.2604, 0.916], ["O", "2c", 0.6038, 0.1205, 0.1707], ["O", "2c", 0.6057, 0.3793, 0.6688], ["O", "2c", 0.6053, 0.1352, 0.6739], ["O", "2c", 0.6121, 0.3836, 0.1927]], "relaxed_in": "r²SCAN", "starting_structure": "a calculated one from the Materials Project", "slab": {"atoms": 200, "thickness_A": 20.5, "surface_cell": {"a": 8.42, "b": 16.43, "gamma": 90.7}}}, "values": {"mean_surface_energy_J_per_m2": null, "ionisation_energy_eV": null, "electron_affinity_eV": null}, "ground_state": {"method": "r²SCAN", "program": "dft", "energy_above_hull_meV_per_atom": 31, "magnetic_order": "none"}, "notes_on_the_results": {"notes": ["As cut, the slab has an electric field inside, from a polar cut or from charge that passes between its sides, and it wasn't relaxed. Another termination of this face needn't have one. Such a field tilts a slab's levels, and makes its energy depend on its thickness. So its figures are unreliable, and none is given as a value."], "on_the_method": {"known_error": "None applies, since it gives no value."}}, "run_times": {"this_property": ["The learned potential PET-OMat, first guess at the structure, which DFT may not use (20 atoms): 15 s on 4 vCPUs (AMD EPYC).", "The learned potential PET-OMat, screening and relaxations of candidate slabs, 5 runs (at most 128 atoms): from 1.7 min (1 face) to 12 min (14 faces) on 16 vCPUs, summing to 22 min.", "r²SCAN single point, 25 runs: from 14 s (40 atoms, 6 k-points, cell with vacuum) to 11 min (120 atoms, 35 k-points, cell with vacuum) on 16 vCPUs (AMD EPYC), summing to 65 min.", "r²SCAN single point (200 atoms, 28 k-points, cell with vacuum): 11 min on 32 vCPUs (AMD EPYC).", "r²SCAN single point, 3 runs (20 atoms): from 17 s (50 k-points) to 26 s (48 k-points) on 4 vCPUs, summing to 61 s.", "r²SCAN relaxation in a fixed cell, 2 runs (6 k-points, cell with vacuum): 49 s (40 atoms, 11 steps) and 90 s (80 atoms, 9 steps) on 16 vCPUs (AMD EPYC).", "r²SCAN single point with band energies (80 atoms, 12 k-points, bands at 29 k-points, cell with vacuum): 2.3 min on 16 vCPUs (AMD EPYC).", "r²SCAN single point with band energies, 2 runs (20 atoms, bands at 1 k-point): 17 s (20 k-points) and 17 s (24 k-points) on 4 vCPUs (AMD EPYC).", "HSE06 single point with band energies (20 atoms, 20 k-points, bands at 5 k-points): 45 s on 16 vCPUs (AMD EPYC).", "HSE06 single point (40 atoms, 6 k-points, cell with vacuum): 18 min on 16 vCPUs (AMD EPYC).", "Together these used 35 vCPU-hours.", "These runs were for 9 cuts of its faces together."]}}